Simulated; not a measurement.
{"formula": "LiCoO2", "space_group": "R-3m", "property": "spin–orbit splittings at the band edges", "method": {"name": "r²SCAN with spin–orbit coupling", "program": "dft", "known_error": "In our tests on 11 semiconductors with no atom heavier than tellurium, r²SCAN's split-off energies were typically 5% under the measured ones (in Carrier and Wei, arXiv:cond-mat/0403409), while its gaps are usually too narrow, and its spin splittings have had only one test against measurement (Sakano et al., arXiv:1205.3005)."}, "notes": ["The bands, and so the gap, were made self-consistent with spin–orbit coupling, with no atom moved.", "The crystal has an inversion, which with time reversal keeps every level twofold, so no band's spins are split.", "Coordinates of k are in the reciprocal axes of the conventional cell.", "The remaining notes are on the crystal's structure and ground state.", "In a compound of low-spin Fe, Co or Ni without moments, the gap in r²SCAN+U can be too wide as well as too narrow."], "values": {"r²SCAN_gap_without_the_coupling_eV": 1.9, "r²SCAN_gap_with_the_coupling_eV": 1.9, "valence_top_at": "near k = (0.19, 0, 1.31)", "conduction_bottom_at": "near k = (0.27, 0, 1.08)", "valence_spin_splitting_meV": 0, "valence_spin_splitting_coefficient_α_eV_Å": 0, "conduction_spin_splitting_meV": 0, "conduction_spin_splitting_coefficient_α_eV_Å": 0}, "structure": {"cell": {"a": 2.807, "c": 14.002}, "sites": [["Li", "3a", 0, 0, 0], ["Co", "3b", 0, 0, 0.5], ["O", "6c", 0, 0, 0.2398]], "relaxed_in": "r²SCAN+U (U = 2.3 eV on Co)", "starting_structure": "a measured one from the Crystallography Open Database"}, "ground_state": {"method": "r²SCAN+U", "program": "dft", "energy_above_hull_meV_per_atom": 0, "magnetic_order": "none"}, "notes_on_the_results": {"notes": ["Without the coupling, neither edge is a threefold level that lies clear of the other bands, so no split-off energy is given."]}, "run_times": {"this_property": ["r²SCAN single point, 2 runs (4 atoms): 6 s (256 k-points) and 7 s (1,323 k-points) on 4 vCPUs (AMD EPYC).", "r²SCAN single point with band energies, 2 runs (4 atoms, 256 k-points): 5 s (bands at 182 k-points) and 5 s (bands at 25 k-points) on 4 vCPUs (AMD EPYC).", "r²SCAN+SOC single point with band energies (4 atoms, 256 k-points, with a search for the band edges over many further k-points): 7 s on 4 vCPUs (AMD EPYC).", "Together these used 2.0 vCPU-minutes."]}}